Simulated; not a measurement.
{"formula": "LiTlS", "space_group": "P4/nmm", "property": "point defect", "of": {"defect": "Cl on S's site"}, "method": {"name": "HSE06 supercell at one k-point, with the atoms held where r²SCAN+rVV10 left them after a search in PBEsol, and corrected for its size", "program": "VASP 6.6.1, with our DFT code for the band gap and the permittivities, and pydefect 0.10.1 for the correction"}, "notes": ["Charges from +1 to −1 were calculated, in a supercell of 48 atoms whose images lie 11.1 Å apart. There, at one mean-value k-point, away from Γ, VASP relaxed nine defect structures with PBEsol, and then, with r²SCAN+rVV10, the best at each charge that the defect held. A relaxation stops, often at its first step in the second functional, once it is predicted to gain under 4 meV more in the first or 8 meV in the second, and that gain is counted. One that runs out of steps may have up to 50 meV left. The size correction (after Kumagai and Oba) uses a static permittivity of 12 to 83 by axis.", "Only the nearest neighbours are listed, so longer bonds may be left out.", "A shallow level's depth isn't the hybrid's own, since the model takes its mass and permittivity from the study in r²SCAN.", "The remaining notes are on the crystal's structure and ground state.", "The gap in r²SCAN+rVV10 is typically 20 to 30% too narrow, by our tests.", "With spin–orbit coupling a gap in r²SCAN+rVV10 is usually too narrow, so it needn't be nearer the real one than the gap without."], "caution": "Some of these results are doubtful; see the notes after them.", "values": {"host_band_gap_eV": 1.51, "stable_charges": [1, 0], "transition_levels": [{"charges": "+1/0", "above_valence_band_eV": 1.51, "below_conduction_band_eV": 0.0, "kind": "shallow donor"}]}, "structure": {"origin_choice": 2, "cell": {"a": 3.919, "c": 8.35}, "sites": [["Li", "2a", 0.75, 0.25, 0], ["Tl", "2c", 0.25, 0.25, 0.3427], ["S", "2c", 0.25, 0.25, 0.8288]], "relaxed_in": "r²SCAN+rVV10", "starting_structure": "a calculated one, made by putting other elements into a structure from the Materials Project or the Crystallography Open Database and relaxing it with the learned potential PET-OMat"}, "ground_state": {"method": "r²SCAN+rVV10", "program": "our DFT code", "energy_above_hull_meV_per_atom": 34, "magnetic_order": "none"}, "notes_on_the_results": {"notes": ["VASP then ran HSE06 on two of the defect's structures and on the perfect cell, with the atoms held. Those are the states that were stable in r²SCAN or might become so, and the hybrid hasn't tested any other charge. The valence-band top is the perfect cell's highest level, moved by r²SCAN's step from its k-point to the true top, and the gap of 1.5 eV is HSE06's by our DFT code. These values leave out spin–orbit coupling, which narrows the ground state's gap by 0.15 eV.", "As the Fermi level rises through the gap, the defect's charge goes from +1 to 0. (+1/0) is shallow: no deeper state of its electron was found, and a hydrogen-like model with a calculated band mass of 0.28 free-electron masses binds it by under 0.01 eV. No negative state was found to be stable in the gap.", "Counting from the valence-band top, the study from r²SCAN+rVV10's energies, in the same gap, has (+1/0) shallow, under 0.01 eV from the conduction-band bottom by a hydrogen-like model.", "At a charge of +1, it has 4 Li at 2.40 Å, where S had 4 Li at 2.43 Å and 4 Tl at 3.12 Å (of which 4 Tl are now 3.42 Å away).", "At a charge of −1 the extra electrons spread widely from each of the search's usual starting structures that settled in PBEsol, whose conduction band lies too low. So three distorted starting structures were relaxed again at a k-point where that band lies 0.09 eV higher. The lowest structure that kept those electrons localised gave no such state back at the usual k-point, with its atoms held. A DX centre isn't ruled out."], "on_the_method": {"known_error": "Twenty donors' levels were 0.13 eV from measured ones on average, but the eight deeper than 0.1 eV were 0.3 off and the worst 1.2."}}, "run_times": {"this_property": ["Our DFT code, r²SCAN single point, 2 runs (6 atoms): 5 s (64 k-points) and 7 s (294 k-points) on 4 vCPUs (Intel Xeon).", "Our DFT code, r²SCAN single point with band energies, 4 runs (6 atoms): from 5 s (64 k-points, bands at 20 k-points) to 8 s (64 k-points, bands at 64 k-points) on 4 vCPUs (Intel Xeon), summing to 24 s.", "Our DFT code, HSE06 single point with band energies (6 atoms, 128 k-points, bands at 4 k-points): 35 s on 16 vCPUs (Intel Xeon).", "Our DFT code, r²SCAN DFPT Γ-point phonons, permittivity and Born charges with their ground state (6 atoms, 128 k-points, further k-points of its own for the field's response): 31 s on 16 vCPUs (Intel Xeon).", "Our DFT code, r²SCAN DFPT Γ-point phonons with their ground state (6 atoms, 432 k-points): 33 s on 16 vCPUs (Intel Xeon).", "pydefect, finite-size charge corrections, 10 runs: 2 to 3 s each on 4 vCPUs (AMD EPYC), summing to 27 s.", "Its runs, timed or not, include those on the perfect crystal, and the semilocal search for the defect's structures."]}}